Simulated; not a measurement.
{"formula": "La2SeS2", "space_group": "P-3m1", "property": "electric field gradients and quadrupole couplings", "method": {"name": "r²SCAN+rVV10", "program": "dft", "known_error": "In our tests on 74 crystals, 83 quadrupole couplings of various elements lay typically 10% from the measured ones, and within 25% four times in five, though small ones can be far off."}, "notes": ["The gradients are for atoms at rest. Vzz is the tensor's principal value of largest size. A coupling is the size of eQVzz/h, for the isotope's tabulated quadrupole moment Q (Stone, IAEA, INDC(NDS)-0833, 2021).", "The remaining notes are on the crystal's structure and ground state.", "The gap in r²SCAN+rVV10 is typically 20 to 30% too narrow, by our tests."], "caution": "The crystal's structure or ground state is in some doubt; see the notes after the results.", "values": {"sites": {"La": {"Vzz_1e21_V_per_m2": 6.08, "asymmetry": 0.0, "Vzz_axis": "along c (towards a neighbouring S)", "isotope": "139La", "quadrupole_coupling_size_MHz": 30.3, "highest_NQR_line_MHz": 6.49}, "Se": {"Vzz_1e21_V_per_m2": -3.5, "asymmetry": 0.0}, "S": {"Vzz_1e21_V_per_m2": 0.25, "asymmetry": 0.0, "isotope": "33S", "quadrupole_coupling_size_MHz": 0.415, "highest_NQR_line_MHz": 0.207}}}, "structure": {"cell": {"a": 4.666, "c": 7.375}, "sites": [["La", "2d", "1/3", "2/3", 0.2494], ["Se", "1a", 0, 0, 0], ["S", "2d", "1/3", "2/3", 0.6429]], "relaxed_in": "r²SCAN+rVV10", "starting_structure": "a calculated one, made by putting other elements into a structure from the Materials Project or the Crystallography Open Database and relaxing it with the learned potential PET-OMat"}, "ground_state": {"method": "r²SCAN+rVV10", "program": "dft", "energy_above_hull_meV_per_atom": 34, "magnetic_order": "none"}, "notes_on_the_results": {"notes": ["The remaining notes are on the crystal's structure and ground state.", "The crystal lies 34 meV per atom above another structure of this formula, one from our own calculations in space group Pnma."]}, "run_times": {"this_property": ["r²SCAN+rVV10 single point with electric field gradients (5 atoms, 320 k-points): 11 s on 4 vCPUs (AMD EPYC)."]}}